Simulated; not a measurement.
{"property": "hyperfine couplings of a paramagnetic defect, as ESR and ENDOR would see them", "host": "germanium", "formula": "Ge", "defect": "Sb on a site of Ge next to a vacancy of Ge", "symbol": "Sb_Ge–v_Ge", "charge": -1, "spin_S": "1", "method": "Every coupling is calculated by DFT, and not measured, in the plane-wave PAW program VASP 6.6.1 (a patched build), with the tensors as in Szász, Hornos, Marsman and Gali (Phys. Rev. B 88, 075202). Each is under its method's name: the screened hybrid HSE06; DD-PBE0, an unscreened hybrid with a share of 1/ε∞ = 0.065 of exact exchange (with ε∞ from HSE06 in our DFT code); the meta-GGA r²SCAN; or the GGA PBEsol. With less exact exchange a trapped carrier tends to spread further. The cell has 216 sites, on the measured lattice (at 298 K, doi:10.1107/S0021889875010965), with one mean-value k-point, a cutoff of 400 eV and the PAW files Ge_GW and Sb_d_GW. The starting structure and the spin came from an earlier search over sites, shapes and spins, in r²SCAN and HSE06 in our DFT code. HSE06 relaxed it at that spin, aiming at forces under 0.05 eV/Å. Each method was then made self-consistent at that one structure and spin, from HSE06's orbitals. To show the one k-point's error, which is probably smaller in the hybrids, PBEsol was also run on a 2×2×2 Monkhorst–Pack mesh. It leaves out the frozen core's polarisation at Ge and Sb. No quadrupole coupling is given for Ge, as the field gradient there depends too much on the PAW file or on spin–orbit coupling. No zero-field splitting is given, since this method can't give one for spins on heavier atoms or on separate anions. The calculation is scalar-relativistic, with no spin–orbit coupling, and so has no g shift and no orbital term. It has no vibrations either. Nuclear spins, moments and abundances are from EasySpin's table, after Stone (IAEA INDC(NDS)-0658 and 0650).", "lab_check": "For nuclei other than transition-metal guests' own, the method passed its check against 73 measured couplings of 45 centres: HSE06's median error in a coupling's size was 7%, with 65 within 30%. DD-PBE0's was 7%, r²SCAN's 10% and PBEsol's 19%. HSE06's median error in 16 measured quadrupole couplings' sizes was 8%, and 58 of 71 centres had the point group of their source's model. Signs weren't checked, and many of the measured values were read from abstracts or from others' tables. Another 8 measured centres have no finished calculation.", "known_error": "In tests in HSE06 on a few centres, the largest coupling of the atom with the most spin changed by up to 7% in a cell twice as large (5 centres, in SiC, AlN, Si₃N₄ and HfO₂), by up to 3% with a higher cutoff and finer grids (9 centres), and by under 1% when relaxed further (10). In the first two of those tests, weaker couplings changed by up to 11% and 6%. All of those were at the Γ point. For five more centres in smaller cells of InGaZnO₄, In₂O₃ and ZnO, three of them at a mean-value point, the higher cutoff and finer grids changed none by over 4%. In narrower gaps the spin reaches further, and the errors are larger: for Se⁺ in Si, in PBEsol, 512 sites on a mesh changed the nearest Si's coupling by about 20%, and a weaker one by over a factor of two. Each PAW file was tested on a few small radicals or free ions, against all-electron X2C in PySCF in the same functional, with the coupling's operator by our own code. Each isotope below has VASP's error in a for the worst test with s-like spin, and for the worst with pure p or d spin, whose a comes from polarisation alone, where there was such a test. Those errors are percentages of the all-electron HSE06 value, and a positive one lies on the side away from zero. With p or d spin, much of r²SCAN's and PBEsol's difference from HSE06 in a is this error in the core's treatment, so b and the atoms' spins compare the functionals more fairly. The field gradients weren't tested in that way. Quadrupole couplings of B, Zn, Ga, Ge and In may be somewhat off. Searching 61 defects again, with three times the random moves, found a lower state at 7 of their 183 stable charges (4%).", "definitions": "Couplings are for H = S·A·I, with the state's whole spin S, and include the sign of the isotope's magnetic moment. The isotropic part a is the contact term. The axial part b is half of the dipolar principal value of largest size, so an axial tensor has a + 2b along its axis and a − b across it. At g = 2, 28.0 MHz splits a line by 1 mT. Vzz is the electric field gradient's principal value of largest size, and η is |Vxx − Vyy|/|Vzz|. In the methods other than HSE06, b and Vzz are from the principal values whose axes lie nearest to HSE06's. An atom's spin is the net spin, in electrons, of all the space that is nearer to it than to any other atom, so a vacancy's is shared among its neighbours. The parts by angular momentum are those within its PAW sphere, which misses much of a diffuse orbital and can take in some of a neighbour's. Places are in Å from the defect's middle. They and the axes are in the Cartesian frame of the primitive cell below. A small v is a vacancy.", "notes": ["Another state, with S = 0, was relaxed too, and in HSE06 lies 0.06 eV above this one, which is too close to tell which is the ground state.", "In HSE06 17% of the net spin lies on the half of the cell's atoms that are furthest from the defect and from its main spins, so its couplings probably depend on the cell's size.", "In PBEsol on the mesh the electrons didn't converge, or VASP stopped with an error, so no values are given there."], "structure_in_HSE06": {"in_words": "One Sb lies 0.47 Å from a 4-fold site of Ge, with 6 Ge at 2.66 to 3.36 Å. A 4-fold site of Ge is empty, 1.98 Å from the Sb.", "atoms_as_element_x_y_z_spin": ["Sb 0.57 0.57 -0.57 0.01", "Ge -1.81 -1.81 -0.61 0.23", "Ge 0.61 -1.81 1.81 0.23", "Ge -1.81 0.61 1.81 0.23", "Ge 2.27 -0.58 -2.27 0.02", "Ge -0.58 2.27 -2.27 0.02", "Ge 2.27 2.27 0.58 0.02"]}, "spin_on_all_atoms_by_element": {"HSE06": {"Ge": 1.99, "Sb": 0.01}, "DD-PBE0": {"Ge": 1.99, "Sb": 0.01}, "r²SCAN": {"Ge": 2.0, "Sb": 0.0}, "PBEsol": {"Ge": 1.99, "Sb": 0.01}}, "isotopes": {"¹²¹Sb": {"I": "5/2", "γ/2π_MHz/T": 10.255, "Q_barn": -0.543, "natural_abundance_percent": 57.21, "tests_on_radicals": {"with s-like spin": {"all_electron_a_in_HSE06_MHz": 2781, "VASP's_error_percent": {"HSE06": 3, "r²SCAN": -2, "PBEsol": 7}}, "with pure p spin": {"all_electron_a_in_HSE06_MHz": -213, "VASP's_error_percent": {"HSE06": 0, "r²SCAN": 128, "PBEsol": -37}}, "VASP's_error_in_b_in_HSE06_percent": 0}}, "⁷³Ge": {"I": "9/2", "γ/2π_MHz/T": -1.49, "Q_barn": -0.19, "natural_abundance_percent": 7.73, "tests_on_radicals": {"with s-like spin": {"all_electron_a_in_HSE06_MHz": -209, "VASP's_error_percent": {"HSE06": 1, "r²SCAN": -2, "PBEsol": 1}}, "with pure p spin": {"all_electron_a_in_HSE06_MHz": -60.2, "VASP's_error_percent": {"HSE06": -3, "r²SCAN": -14, "PBEsol": 0}}, "VASP's_error_in_b_in_HSE06_percent": 1}}}, "about_the_shells": "No symmetry was imposed on the runs. The approximate point group has those of the crystal's operations that keep the nearby atoms within 0.07 Å (0.2 Å in a flexible network, if its bonds match), and the main spins and their couplings within 15%, in HSE06 or on a mesh if one was run. Spins and tensors are averaged over it, since the supercell and its k-point often have less symmetry than the defect. Where they split like nuclei by more than that, the group found is too low. A shell is the nuclei of one element that lie about as far from the defect's middle and whose principal values match within about 5% of the largest, by symmetry or by chance. Its values are their mean, and its place, neighbours and axis are those of one of them. Only the defect's own atoms, those with the most spin and the most strongly coupled are given, and none that lies nearly as close to the defect's image in the next cell. The values are for one frozen structure, whose spin can be gathered on fewer atoms than ESR finds. A real centre that hops or tunnels between like distortions shows their average, and one on another of the host's sites may differ.", "approximate_point_group": "C3v", "shells": [{"nucleus": "¹²¹Sb", "count": 1, "role": "the defect's own", "place_Å": "0.57 0.57 -0.57", "from_the_nearest_atom_with_the_most_spin_Å": 3.36, "neighbours": "3 Ge at 2.66 Å", "spin_on_each_atom": {"HSE06": 0.01, "DD-PBE0": 0.013, "r²SCAN": 0.004, "PBEsol": 0.015}, "spin_in_its_sphere_in_HSE06": {"s": -0.002, "p": -0.011, "d": 0.009}, "isotropic_a_MHz": {"HSE06": -31.0, "DD-PBE0": -21.5, "r²SCAN": 15.1, "PBEsol": -21.5}, "axial_b_MHz": {"HSE06": 1.8, "DD-PBE0": 0.59, "r²SCAN": 0.17, "PBEsol": 0.18}, "principal_values_in_HSE06_MHz": [-32.8, -32.8, -27.4], "axis_of_b_in_HSE06": "0.58 0.58 -0.58", "quadrupole_coupling_eQVzz/h_MHz": {"HSE06": 107, "DD-PBE0": 81.6, "r²SCAN": 95.9, "PBEsol": 65.7}, "η_in_HSE06": 0.0}, {"nucleus": "⁷³Ge", "count": 3, "role": "the one with the most spin in HSE06", "place_Å": "-1.81 -1.81 -0.61", "neighbours": "3 Ge at 2.48 to 2.50 Å", "spin_on_each_atom": {"HSE06": 0.231, "DD-PBE0": 0.181, "r²SCAN": 0.202, "PBEsol": 0.154}, "spin_in_its_sphere_in_HSE06": {"s": 0.047, "p": 0.094, "d": 0.002}, "isotropic_a_MHz": {"HSE06": -85.8, "DD-PBE0": -66.7, "r²SCAN": -74.6, "PBEsol": -58.0}, "axial_b_MHz": {"HSE06": -5.03, "DD-PBE0": -3.75, "r²SCAN": -4.51, "PBEsol": -3.02}, "principal_values_in_HSE06_MHz": [-95.9, -81.0, -80.6], "axis_of_b_in_HSE06": "0.56 0.56 0.60"}, {"nucleus": "⁷³Ge", "count": 6, "place_Å": "2.18 -0.60 3.34", "from_the_nearest_atom_with_the_most_spin_Å": 2.5, "neighbours": "4 Ge at 2.45 to 2.50 Å", "spin_on_each_atom": {"HSE06": 0.056, "DD-PBE0": 0.05, "r²SCAN": 0.052, "PBEsol": 0.046}, "spin_in_its_sphere_in_HSE06": {"s": 0.004, "p": 0.027, "d": 0.002}, "isotropic_a_MHz": {"HSE06": -6.37, "DD-PBE0": -5.57, "r²SCAN": -6.76, "PBEsol": -5.5}, "axial_b_MHz": {"HSE06": -1.51, "DD-PBE0": -1.29, "r²SCAN": -1.41, "PBEsol": -1.14}, "principal_values_in_HSE06_MHz": [-9.39, -5.04, -4.66], "axis_of_b_in_HSE06": "0.64 0.43 0.63"}, {"nucleus": "⁷³Ge", "count": 6, "place_Å": "3.64 -4.79 1.98", "from_the_nearest_atom_with_the_most_spin_Å": 4.26, "neighbours": "4 Ge at 2.45 to 2.48 Å", "spin_on_each_atom": {"HSE06": 0.036, "DD-PBE0": 0.033, "r²SCAN": 0.035, "PBEsol": 0.031}, "spin_in_its_sphere_in_HSE06": {"s": 0.002, "p": 0.021, "d": 0.001}, "isotropic_a_MHz": {"HSE06": -2.96, "DD-PBE0": -2.37, "r²SCAN": -3.26, "PBEsol": -2.37}, "axial_b_MHz": {"HSE06": -1.11, "DD-PBE0": -0.99, "r²SCAN": -1.08, "PBEsol": -0.89}, "principal_values_in_HSE06_MHz": [-5.19, -1.9, -1.79], "axis_of_b_in_HSE06": "0.66 -0.59 0.46"}, {"nucleus": "⁷³Ge", "count": 3, "place_Å": "0.83 -4.80 4.80", "from_the_nearest_atom_with_the_most_spin_Å": 4.24, "neighbours": "4 Ge at 2.45 to 2.46 Å", "spin_on_each_atom": {"HSE06": 0.023, "DD-PBE0": 0.022, "r²SCAN": 0.023, "PBEsol": 0.021}, "spin_in_its_sphere_in_HSE06": {"s": 0.002, "p": 0.013}, "isotropic_a_MHz": {"HSE06": -2.27, "DD-PBE0": -2.03, "r²SCAN": -2.43, "PBEsol": -2.08}, "axial_b_MHz": {"HSE06": -0.71, "DD-PBE0": -0.67, "r²SCAN": -0.71, "PBEsol": -0.61}, "principal_values_in_HSE06_MHz": [-3.69, -1.59, -1.52], "axis_of_b_in_HSE06": "0.65 -0.54 0.54"}], "agreement_between_methods": {"about": "Each is against HSE06. The overlap is 1 − Σ|s − s′|/Σ(|s| + |s′|) over all atoms, and is 1 where their spins are the same. The counts and the mean are over the shells above that have a principal value of 5 MHz or more in HSE06, and the mean is of the changes' sizes, in the principal value whose axis lies nearest to that of HSE06's largest.", "DD-PBE0": {"overlap_of_the_atoms'_spins": 0.9, "shells_with_the_same_sign_of_a": "4 of 4", "same_strongest_shell": true, "mean_change_in_the_largest_principal_value_percent": 21}, "r²SCAN": {"overlap_of_the_atoms'_spins": 0.93, "shells_with_the_same_sign_of_a": "3 of 4", "same_strongest_shell": true, "mean_change_in_the_largest_principal_value_percent": 41}, "PBEsol": {"overlap_of_the_atoms'_spins": 0.83, "shells_with_the_same_sign_of_a": "4 of 4", "same_strongest_shell": true, "mean_change_in_the_largest_principal_value_percent": 26}}, "host_crystal": {"space_group": "Fd-3m", "primitive_cell_Å": ["0.0000 2.8289 -2.8289", "-2.8285 -2.8288 0.0000", "0.0000 2.8289 2.8289"], "supercell_matrix": [[3, 6, 3], [3, 0, 3], [3, 0, -3]], "nearest_image_Å": 17}, "run_times": ["a rough start in PBEsol or PBEsol+U, an HSE06 relaxation, and the couplings in HSE06 and then in the three other methods, and in PBEsol on a mesh, in VASP (215 atoms): 25,367 s on 32 vCPUs (AMD EPYC).", "a rough start in PBEsol or PBEsol+U and an HSE06 relaxation of the other state, in VASP (215 atoms): 10,817 s on 32 vCPUs (AMD EPYC)."]}